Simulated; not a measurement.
{"material": "amorphous InGaZnO₄", "defect": "Pt in place of In", "method": "These results are calculated by density functional theory, in the hybrid HSE06 unless a key names another functional. The film is modelled by 6 periodic cells, with no surface, which were chosen from 8 for a low energy and a wide gap. First the learned potential PET-MAD-S 1.6 quenched them from the melt at about 60 K/ps, with springs to keep hot anions from pairing. r²SCAN then aged each by keeping whichever of over 100 local disturbances lowered it, and r²SCAN+rVV10 relaxed it to zero stress. Plain r²SCAN then relaxed its atoms once more. Each site is a random In atom of a cell. The film only relaxes about the defect, and isn't melted or annealed with it, so an impurity that was there during growth may be bonded otherwise. Our plane-wave PAW DFT code relaxed each charge at fixed volume and spin, first in r²SCAN (500 eV) from distorted starts and from the neighbouring charges' structures, and then in HSE06 (450 eV) from the best of those, at the k-point (¼, ¼, ¼), with Γ too for the band edges. Spin–orbit coupling and zero-point motion are left out. Charged cells have Kumagai and Oba's correction, and vertical levels that of Gake et al., both in our own code, with the film's dielectric constants from perturbation theory in r²SCAN, at Γ in one to three of its cells.", "known_error": "In our tests, mostly on vacancies, H and main-group guests in oxides and nitrides, a site's thermodynamic level in HSE06 moved by 0.05 eV in VASP at the same structures (root mean square), by 0.2 in a cell four times as large, and by 0.2 with 60% more starts, which moved a mean of six sites by 0.1. Most hardly moved, and a few by 1 eV or more. Those starts moved HSE06's vertical levels by 0.4 eV, and formation energies in both HSE06 and r²SCAN by 0.2, apart from two sites in Si₃N₄. Where we compared them, HSE06's gaps of such cells lay from about 1.5 eV under measured ones (SiO₂ and AlN) to about 1 over (Nb₂O₅), so whether a level near an edge is in a real film's gap isn't settled.", "check_against_measurements": "In HSE06, eleven vertical levels in amorphous oxides were 0.9 eV from measured absorption, photoemission and detrapping energies (root mean square), which misses our bar of 0.6, though an absorption also has the attraction that these leave out. The error in a change was 1.2 eV, against 2.1 for predicting none. HSE06's thermodynamic levels in two silicate glasses failed against redox potentials in melts: under 80% of pairs were in order, and changes were worse than predicting none. A melt compensates each charge and these cells don't, and the errors follow the defect's charge, by about 1 eV for each unit.", "definitions": "A level is the Fermi level at which two relaxed charges are equal in energy, whatever barrier lies between them. A vertical level keeps the atoms of its first charge, and has no attraction between electron and hole. Each method's edges are its own highest filled and lowest empty levels of the same cell with nothing added. They can be tail states, and they and the film's own traps can lie on the miscoordinated atoms that a fast quench leaves. U is the level at which a charge gains an electron less that at which it loses one. It is given only at sites where every carrier is on or beside the defect, and the spin on the Pt changes in both steps with no bond between anions made or broken, so its mean needn't be the difference of the mean levels. A carrier counts as spread if under about half of it lies in a sphere of 15 atoms' volume. So small a cell can't hold a shallow, hydrogen-like state. A state with no unpaired electron is spin-restricted. Each method has its own state of each charge, which is the lowest that it found, except that one with a spread carrier has to be 0.7 eV lower to count, and one with a carrier trapped elsewhere 0.5 eV. Charges that weren't tried can be lower, as the film itself can trap further carriers. A bond is any contact within 0.45 Å of the covalent radii's sum that no third atom bridges at over 80°. Formation energies have the Fermi level at the method's own valence edge, and exchange atoms with fcc Pt and tetragonal In. They leave out what the glass itself gained, where undoing the defect shows a gain. If the Pt held all the change, its formal valence would be the charge plus 3. An atom's spin or share is that in its Voronoi cell.", "charges_tried": ["+1", "0", "−1", "−2", "−3"], "site": "2 of 6", "place_angstrom": [6.45, 4.66, 0.59], "bonds_of_the_In_that_was_there_in_r2scan": "O at 2.06, O at 2.07, O at 2.08, O at 2.19, O at 2.38 Å", "the_host_cells_atoms_by_number_of_bonds_in_r2scan": {"Ga": {"4": 6, "5": 8, "6": 1}, "In": {"5": 10, "6": 5}, "O": {"3": 24, "4": 36}, "Zn": {"4": 9, "5": 6}}, "structure_before_relaxing_made_from_the_r2scan_host": {"lattice_angstrom": [[10.762, 0.066, 0.097], [0.063, 10.805, 0.177], [0.095, 0.18, 10.939]], "positions_angstrom": {"Ga1": [2.59, 1.94, 9.95], "Ga2": [9.46, 5.18, 1.3], "Ga3": [8.39, 5.13, 3.94], "Ga4": [1.26, 4.55, 8.1], "Ga5": [6.29, 9.72, 11.12], "Ga6": [4.01, 0.73, 1.12], "Ga7": [6.74, 2.55, 2.58], "Ga8": [10.68, 6.8, 5.81], "Ga9": [8.2, 8.57, 4.91], "Ga10": [0.87, 7.82, 10.65], "Ga11": [3.27, 10.95, 4.59], "Ga12": [10.82, 9.31, 8.26], "Ga13": [5.03, 8.96, 6.16], "Ga14": [10.84, 10.17, 5.41], "Ga15": [7.65, 3.0, 7.92], "In16": [9.28, 6.02, 9.02], "In17": [0.11, 2.49, 3.29], "In18": [4.53, 4.32, 8.61], "In19": [1.58, 4.73, 0.12], "In20": [3.79, 6.86, 1.08], "In21": [5.02, 1.25, 7.4], "In22": [2.47, 7.81, 7.76], "In23": [7.12, 6.26, 6.6], "In24": [5.58, 7.35, 9.18], "In25": [9.94, 1.98, 0.24], "In26": [10.5, 1.49, 8.12], "In27": [7.66, 9.73, 8.04], "In28": [9.11, 10.71, 2.88], "In29": [1.54, -0.77, 1.87], "O30": [0.79, 1.58, 9.8], "O31": [6.65, 2.2, 6.33], "O32": [8.01, 4.81, 7.81], "O33": [10.56, 5.55, 7.14], "O34": [3.7, 5.92, 4.23], "O35": [1.93, 3.27, 3.97], "O36": [2.5, 5.78, 7.56], "O37": [8.74, 2.41, 9.47], "O38": [5.19, 3.3, 3.35], "O39": [0.21, 6.23, 1.0], "O40": [3.24, 0.99, 2.78], "O41": [0.17, 4.73, 9.59], "O42": [0.91, 6.65, 4.17], "O43": [9.47, 10.35, 9.03], "O44": [1.7, 10.01, 4.28], "O45": [2.45, 6.85, 10.43], "O46": [6.78, 5.02, 4.88], "O47": [5.78, 6.3, 1.88], "O48": [5.98, 2.78, 8.81], "O49": [10.55, 3.63, 1.44], "O50": [3.52, 1.16, 5.84], "O51": [9.92, 0.97, 4.46], "O52": [4.34, 8.73, 8.19], "O53": [4.11, 3.74, 6.53], "O54": [4.89, 8.53, 10.82], "O55": [5.25, 6.01, 7.52], "O56": [10.02, 9.07, 4.0], "O57": [6.51, 7.97, 5.59], "O58": [0.98, 3.03, 7.03], "O59": [4.65, 9.75, 4.46], "O60": [8.87, 6.41, 2.65], "O61": [7.66, 8.47, 0.38], "O62": [3.41, 2.37, 0.53], "O63": [7.3, 1.08, 3.52], "O64": [8.87, 6.82, 5.34], "O65": [8.54, 0.46, 0.73], "O66": [9.07, 2.29, 6.86], "O67": [7.85, 4.05, 2.41], "O68": [2.81, 10.54, 0.41], "O69": [7.53, 7.61, 8.38], "O70": [5.66, 10.69, 1.51], "O71": [9.84, 4.11, 4.41], "O72": [6.04, 10.35, 6.89], "O73": [6.3, 2.59, 0.79], "O74": [10.92, 0.94, 1.97], "O75": [0.5, 8.24, 6.59], "O76": [1.64, 9.1, 9.21], "O77": [10.29, 7.79, 9.43], "O78": [2.63, 3.78, 9.35], "O79": [3.59, 0.92, 8.82], "O80": [8.37, 5.52, 10.86], "O81": [0.57, 10.71, 7.01], "O82": [2.87, 4.91, 1.76], "O83": [3.44, 7.96, 5.93], "O84": [5.09, 5.59, 10.27], "O85": [6.61, 10.75, 9.64], "O86": [8.71, 9.92, 6.14], "O87": [10.83, 8.96, 1.07], "O88": [7.55, 9.1, 3.23], "O89": [2.63, 8.15, 2.28], "Zn90": [9.31, 9.74, 10.92], "Zn91": [3.38, 3.04, 2.48], "Zn92": [2.5, 2.79, 5.85], "Zn93": [7.36, 7.53, 2.01], "Zn94": [2.01, 5.19, 3.55], "Zn95": [7.1, 1.61, 10.35], "Zn96": [2.75, 7.88, 4.16], "Zn97": [6.07, 10.35, 3.41], "Zn98": [5.56, 3.35, 5.28], "Zn99": [5.35, 5.39, 3.52], "Zn100": [10.04, 3.86, 6.28], "Zn101": [10.63, 7.55, 2.73], "Zn102": [8.13, 1.13, 5.47], "Zn103": [3.49, 9.87, 9.66], "Zn104": [3.84, 5.79, 6.11], "Pt105": [6.45, 4.66, 0.59]}}, "gap_in_hse06_ev": 2.61, "gap_in_r2scan_ev": 1.39, "levels": [{"charges": "+1/0", "above_valence_edge_in_hse06_ev": 1.24, "below_conduction_edge_in_hse06_ev": 1.38, "above_valence_edge_in_r2scan_ev": 0.42}, {"charges": "0/−1", "above_valence_edge_in_hse06_ev": 1.73, "below_conduction_edge_in_hse06_ev": 0.89, "above_valence_edge_in_r2scan_ev": 0.87}, {"charges": "−1/−2", "above_valence_edge_in_hse06_ev": 3.25, "below_conduction_edge_in_hse06_ev": -0.63, "above_valence_edge_in_r2scan_ev": 2.28, "notes_on_hse06": ["Here it lies above the conduction edge, so charge −2 is at best metastable."]}, {"charges": "−2/−3", "above_valence_edge_in_hse06_ev": 3.32, "below_conduction_edge_in_hse06_ev": -0.71, "above_valence_edge_in_r2scan_ev": 2.36, "notes_on_hse06": ["Here it lies above the conduction edge, so charge −3 is at best metastable."]}], "vertical_levels": [{"from_charge": "+1", "to_charge": "0", "above_valence_edge_in_hse06_ev": 2.32, "below_conduction_edge_in_hse06_ev": 0.29}, {"from_charge": "0", "to_charge": "+1", "above_valence_edge_in_hse06_ev": -0.13, "below_conduction_edge_in_hse06_ev": 2.74, "notes_on_hse06": ["Here it lies within the valence band."]}, {"from_charge": "0", "to_charge": "−1", "above_valence_edge_in_hse06_ev": 2.89, "below_conduction_edge_in_hse06_ev": -0.28, "notes_on_hse06": ["Here it lies within the conduction band."]}, {"from_charge": "−1", "to_charge": "0", "above_valence_edge_in_hse06_ev": 0.67, "below_conduction_edge_in_hse06_ev": 1.94}, {"from_charge": "−2", "to_charge": "−1", "above_valence_edge_in_hse06_ev": 1.58, "below_conduction_edge_in_hse06_ev": 1.03}, {"from_charge": "−3", "to_charge": "−2", "above_valence_edge_in_hse06_ev": 2.19, "below_conduction_edge_in_hse06_ev": 0.42}], "u_by_charge_in_hse06_ev": {"0": 0.49, "−1": 1.52, "−2": 0.07}, "states_in_hse06": [{"charge": "+1", "unpaired_electrons": 0, "carriers": "on or beside the defect", "lowest_of_the_charges_tried_at_fermi_levels": "below 1.24 eV", "formation_energy_in_r2scan_ev": 3.99, "correction_included_in_hse06_ev": 0.18, "bonds_of_the_added_Pt": "O at 1.95, O at 1.98, O at 1.99, O at 2.04, O at 2.05 Å", "other_minima": [{"uncorrected_energy_over_this_in_hse06_ev": 0.3, "unpaired_electrons": 2}, {"uncorrected_energy_over_this_in_hse06_ev": 0.45, "unpaired_electrons": 2}], "unpaired_electrons_tried_in_either_method": [0, 2, 4], "starts": {"HSE06": 4, "r²SCAN": 23}, "largest_force_ev_per_angstrom": 0.025, "relaxed_positions_of_atoms_that_moved_over_0.15_angstrom": {"Ga1": [2.58, 2.12, 9.83], "Ga3": [8.4, 5.28, 4.09], "Ga13": [5.09, 8.97, 5.92], "In18": [4.7, 4.26, 8.72], "In24": [5.53, 7.34, 9.33], "O32": [7.81, 4.82, 7.95], "O33": [10.38, 5.47, 7.18], "O36": [2.21, 5.9, 7.3], "O52": [4.22, 8.7, 8.49], "O54": [4.98, 8.46, 11.03], "O55": [5.13, 6.04, 7.67], "O59": [4.69, 9.81, 4.3], "O67": [7.75, 4.2, 2.4], "O68": [2.84, 10.38, 0.51], "O70": [5.7, 10.89, 1.4], "O72": [5.93, 10.22, 6.94], "O73": [6.59, 2.79, 0.66], "O78": [2.68, 3.95, 9.3], "O80": [8.22, 5.49, 11.02], "O83": [3.47, 8.12, 5.97], "O84": [5.27, 5.48, 10.44], "O89": [2.45, 8.06, 2.38], "Zn96": [2.65, 7.87, 4.27], "Zn97": [6.12, 10.44, 3.28], "Zn103": [3.32, 9.95, 9.66], "Pt105": [6.45, 4.75, 0.91]}}, {"charge": "0", "unpaired_electrons": 1, "carriers": "on or beside the defect", "lowest_of_the_charges_tried_at_fermi_levels": "above 1.24 eV and below 1.73 eV", "formation_energy_in_r2scan_ev": 4.41, "bonds_of_the_added_Pt": "O at 1.92, O at 1.96, O at 1.99, O at 2.03 Å", "atoms_with_most_spin": [{"atom": "Pt105", "spin": 0.59}, {"atom": "O80", "spin": 0.19, "from_the_added_atom_angstrom": 1.9, "bonds": "Ga at 1.90, Pt at 1.92, In at 2.13 Å"}, {"atom": "O73", "spin": 0.16, "from_the_added_atom_angstrom": 2.0, "bonds": "Ga at 1.89, Pt at 1.96, Zn at 2.04 Å"}], "other_minima": [{"uncorrected_energy_over_this_in_hse06_ev": 0.2, "unpaired_electrons": 1}], "unpaired_electrons_tried_in_either_method": [1, 3], "starts": {"HSE06": 4, "r²SCAN": 18}, "largest_force_ev_per_angstrom": 0.037, "relaxed_positions_of_atoms_that_moved_over_0.15_angstrom": {"Ga3": [8.57, 5.38, 4.24], "Ga7": [6.71, 2.52, 2.43], "Ga11": [3.39, 11.04, 4.56], "Ga14": [10.89, 10.29, 5.32], "In25": [9.84, 2.09, 0.28], "In29": [1.37, -0.79, 1.87], "O36": [2.35, 5.83, 7.44], "O38": [5.4, 3.5, 3.32], "O40": [3.89, 1.21, 2.93], "O42": [0.67, 6.3, 4.18], "O44": [1.72, 10.42, 4.15], "O47": [5.5, 6.9, 2.21], "O49": [10.73, 3.69, 1.44], "O56": [10.16, 9.13, 3.93], "O60": [8.63, 6.21, 2.64], "O62": [3.1, 2.28, 0.63], "O67": [8.13, 3.51, 1.6], "O68": [2.86, 10.35, 0.63], "O71": [9.65, 3.94, 4.37], "O73": [5.96, 2.58, 0.7], "O80": [8.33, 5.68, 10.87], "O84": [5.4, 5.42, 10.28], "O89": [2.34, 8.03, 2.43], "Zn91": [3.52, 3.15, 2.48], "Zn96": [3.34, 7.92, 4.05], "Zn99": [5.48, 5.5, 3.45], "Zn100": [10.15, 3.75, 6.21], "Zn101": [10.97, 7.54, 2.77], "Pt105": [6.77, 4.32, 0.34]}}, {"charge": "−1", "unpaired_electrons": 0, "carriers": "on or beside the defect", "lowest_of_the_charges_tried_at_fermi_levels": "above 1.73 eV", "formation_energy_in_r2scan_ev": 5.28, "correction_included_in_hse06_ev": 0.11, "bonds_of_the_added_Pt": "O at 2.00, O at 2.03, O at 2.06, O at 2.16 Å", "other_minima": [{"uncorrected_energy_over_this_in_hse06_ev": 0.05, "unpaired_electrons": 0}, {"uncorrected_energy_over_this_in_hse06_ev": 0.37, "unpaired_electrons": 0}], "unpaired_electrons_tried_in_either_method": [0, 2], "starts": {"HSE06": 3, "r²SCAN": 24}, "largest_force_ev_per_angstrom": 0.015, "relaxed_positions_of_atoms_that_moved_over_0.15_angstrom": {"Ga3": [8.57, 5.38, 4.25], "Ga6": [4.18, 1.04, 1.09], "Ga7": [6.68, 2.45, 2.41], "Ga11": [3.42, 11.07, 4.49], "Ga14": [10.94, 10.36, 5.29], "In19": [1.63, 4.62, 0.22], "In24": [5.63, 7.26, 9.28], "In25": [9.76, 2.11, 0.3], "In29": [1.51, -0.65, 1.75], "O38": [5.43, 3.51, 3.31], "O40": [3.9, 1.28, 2.9], "O42": [0.7, 6.38, 4.18], "O44": [1.74, 10.48, 4.07], "O47": [5.47, 6.99, 2.27], "O49": [10.7, 3.73, 1.45], "O56": [10.17, 9.15, 4.0], "O60": [8.56, 6.12, 2.62], "O62": [2.92, 2.47, 0.69], "O67": [8.12, 3.28, 1.49], "O68": [2.93, 10.7, 0.48], "O70": [5.58, 10.55, 1.49], "O71": [9.67, 3.97, 4.4], "O73": [5.75, 2.32, 0.76], "O80": [8.29, 5.68, 10.89], "O84": [5.34, 5.44, 10.32], "O87": [10.9, 9.04, 0.96], "O89": [2.42, 8.14, 2.38], "Zn91": [3.5, 3.21, 2.56], "Zn96": [3.45, 7.92, 4.01], "Zn98": [5.67, 3.45, 5.26], "Zn99": [5.5, 5.49, 3.4], "Zn101": [11.09, 7.65, 2.76], "Pt105": [6.73, 4.18, 0.32]}}, {"charge": "−2", "unpaired_electrons": 1, "carriers": "on or beside the defect", "formation_energy_in_r2scan_ev": 7.56, "correction_included_in_hse06_ev": 0.38, "bonds_of_the_added_Pt": "O at 2.02, O at 2.08, O at 2.18, Zn at 2.74, Zn at 2.93 Å", "atoms_with_most_spin": [{"atom": "Pt105", "spin": 0.64}, {"atom": "O80", "spin": 0.13, "from_the_added_atom_angstrom": 2.2, "bonds": "Ga at 1.80, In at 2.08, Pt at 2.18 Å"}], "other_minima": [{"uncorrected_energy_over_this_in_hse06_ev": 0.16, "unpaired_electrons": 1}, {"uncorrected_energy_over_this_in_hse06_ev": 0.44, "unpaired_electrons": 1, "carriers": "some spread over the cell"}], "unpaired_electrons_tried_in_either_method": [1, 3], "starts": {"HSE06": 4, "r²SCAN": 23}, "largest_force_ev_per_angstrom": 0.027, "relaxed_positions_of_atoms_that_moved_over_0.15_angstrom": {"Ga1": [2.54, 1.91, 10.09], "Ga2": [9.58, 5.21, 1.13], "Ga3": [8.21, 4.78, 3.66], "Ga5": [6.37, 9.56, 11.14], "Ga6": [4.33, 0.56, 1.25], "Ga7": [6.47, 2.32, 2.47], "In19": [1.81, 4.66, 0.21], "In20": [3.77, 7.09, 1.12], "In21": [4.93, 1.44, 7.29], "In23": [7.18, 6.24, 6.46], "In28": [8.94, 10.69, 2.89], "In29": [1.54, -0.61, 1.77], "O31": [6.61, 2.38, 6.26], "O32": [8.15, 4.79, 7.65], "O34": [3.88, 5.21, 4.5], "O38": [5.06, 3.14, 3.32], "O41": [0.29, 4.79, 9.67], "O46": [6.74, 5.07, 4.7], "O47": [5.46, 7.13, 2.43], "O49": [10.37, 3.58, 1.49], "O50": [3.37, 1.15, 5.84], "O53": [4.13, 3.49, 6.76], "O54": [4.87, 8.54, 10.64], "O55": [5.39, 5.91, 7.52], "O59": [4.62, 9.78, 4.61], "O60": [8.87, 6.19, 2.62], "O61": [7.74, 8.32, 0.35], "O62": [2.42, 2.71, 0.78], "O64": [8.93, 6.96, 5.46], "O67": [7.61, 3.79, 2.16], "O68": [2.96, 10.8, 0.39], "O70": [5.54, 10.01, 1.73], "O71": [9.64, 3.97, 4.42], "O72": [6.0, 10.47, 6.99], "O73": [5.65, 1.81, 0.88], "O82": [3.04, 5.2, 1.89], "O83": [3.45, 7.83, 5.86], "O88": [7.63, 8.94, 3.22], "O89": [2.59, 8.35, 2.33], "Zn93": [7.38, 7.25, 1.89], "Zn94": [2.14, 5.23, 3.66], "Zn96": [2.46, 8.16, 4.26], "Zn97": [5.67, 8.9, 3.33], "Zn98": [5.4, 3.57, 5.23], "Zn99": [5.2, 5.29, 3.11], "Zn102": [8.04, 1.25, 5.39], "Zn103": [3.6, 9.95, 9.57], "Zn104": [3.93, 5.88, 6.2], "Pt105": [6.44, 4.74, 0.73]}}, {"charge": "−3", "unpaired_electrons": 0, "carriers": "on or beside the defect", "formation_energy_in_r2scan_ev": 9.92, "correction_included_in_hse06_ev": 0.98, "bonds_of_the_added_Pt": "O at 2.04, O at 2.05, Zn at 2.48, Zn at 2.56 Å", "other_minima": [{"uncorrected_energy_over_this_in_hse06_ev": 0.23, "unpaired_electrons": 0}], "unpaired_electrons_tried_in_either_method": [0, 2], "starts": {"HSE06": 2, "r²SCAN": 19}, "largest_force_ev_per_angstrom": 0.045, "relaxed_positions_of_atoms_that_moved_over_0.15_angstrom": {"Ga1": [2.55, 1.9, 10.09], "Ga2": [9.54, 5.22, 1.09], "Ga3": [8.18, 4.79, 3.66], "Ga5": [6.36, 9.58, 11.16], "Ga6": [4.3, 0.58, 1.24], "Ga7": [6.41, 2.31, 2.5], "In16": [9.4, 5.99, 8.93], "In18": [4.64, 4.3, 8.73], "In19": [1.8, 4.66, 0.19], "In20": [3.75, 7.09, 1.11], "In21": [4.93, 1.44, 7.28], "In23": [7.19, 6.25, 6.47], "In28": [8.94, 10.7, 2.88], "In29": [1.53, -0.61, 1.77], "O31": [6.62, 2.36, 6.28], "O32": [8.19, 4.78, 7.6], "O34": [3.88, 5.18, 4.47], "O38": [4.96, 2.88, 3.46], "O40": [3.16, 0.84, 2.66], "O41": [0.34, 4.77, 9.64], "O47": [5.39, 7.21, 2.45], "O49": [10.31, 3.58, 1.49], "O50": [3.35, 1.13, 5.85], "O52": [4.41, 8.63, 8.07], "O53": [4.14, 3.49, 6.76], "O54": [4.87, 8.56, 10.64], "O55": [5.41, 5.9, 7.54], "O60": [8.82, 6.19, 2.59], "O61": [7.71, 8.32, 0.36], "O62": [2.41, 2.7, 0.77], "O63": [7.44, 1.2, 3.49], "O64": [8.93, 6.98, 5.46], "O67": [7.52, 3.79, 2.2], "O68": [2.95, 10.8, 0.37], "O70": [5.53, 10.06, 1.72], "O71": [9.63, 4.0, 4.41], "O72": [6.0, 10.46, 6.98], "O73": [5.63, 1.82, 0.87], "O78": [2.75, 3.7, 9.32], "O80": [8.48, 5.55, 10.67], "O82": [2.95, 5.21, 1.9], "O83": [3.46, 7.8, 5.84], "O89": [2.55, 8.35, 2.31], "Zn91": [3.24, 2.96, 2.51], "Zn93": [7.22, 6.99, 1.65], "Zn94": [2.11, 5.21, 3.68], "Zn96": [2.47, 8.16, 4.24], "Zn97": [5.71, 8.93, 3.31], "Zn98": [5.42, 3.57, 5.23], "Zn99": [5.09, 5.26, 2.99], "Zn102": [8.04, 1.23, 5.39], "Zn103": [3.62, 9.94, 9.56], "Zn104": [3.97, 5.87, 6.18], "Pt105": [6.27, 4.73, 0.88]}}]}